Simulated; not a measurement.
{"subject": "Diffusion of one Ta adatom at an A step (with a square microfacet) of Au(111)", "series": ["Adatoms at an A step (with a square microfacet) of Au(111), in which the adatom changes", "Ta adatoms at an A step (with a square microfacet) of metals' close-packed faces, in which the substrate's metal changes"], "substrate": "The cell has Au₈₀ and one adatom, in 11.60 × 11.96 Å at 90°, and is 24.9 Å high. It was cut from the fcc crystal (a = 4.101 Å in r²SCAN+rVV10), with close-packed rows along x, and its lowest 40 atoms are held. The slab is the vicinal (3 2 2) face, whose straight steps have no kinks and lie only four or five rows apart. The clean slab was relaxed in each semilocal method, also from one random shake, which found nothing lower by over 0.02 eV. No other reconstruction was tried, whatever the real face does.", "method": {"r²SCAN+rVV10": "Plane-wave PAW in the DFT code, with a cutoff of 450 eV (the middle of a smooth one), 3 × 3 k-points centred on Γ, Gaussian smearing of 0.15 eV extrapolated to zero, and a dipole correction. Spin is collinear, with a free moment. Each site and saddle is converged to 0.03 eV/Å on DFT's own forces, and each saddle's DFT curvature along its path is negative or nearly zero, unless a doubt says otherwise. Forces had an SCF tolerance of 1e-6 eV an atom, which is looser than the default. Each energy had the default, and the program's search for lower electronic states.", "PBEsol": "Converged in the same way at its own lattice constant (-0.4%), with a cutoff of 420 eV. Its points began at r²SCAN+rVV10's, and it had no search of its own for other sites or paths.", "RPBE": "Converged in the same way at its own lattice constant (+2.4%), with a cutoff of 420 eV. r²SCAN+rVV10's points didn't give its barriers, so it had a search of its own, from those paths.", "search": "The learned potential PET-MAD-S v1.6.0 and then PET-OMAD-S v1.0.0, corrected to this case's 54 r²SCAN+rVV10 points, proposed the structures. From 18 unlike places it found 4 sites and traced 7 paths between sites. Exchange with the surface's atoms isn't covered. Every energy here is DFT's, but which sites a saddle joins, and the stability of each point in other directions, rest on that corrected potential.", "left_out": "The energies have no zero-point or thermal part, and no spin–orbit coupling. The cell is neutral, and the surface has no defects but those named."}, "known_errors": ["Against 5 measured barriers along steps, r²SCAN+rVV10's median error is 35% (0.27 eV), and against 10 measured Ehrlich–Schwoebel barriers it is 0.15 eV (120% of their mean size), with 0.68 eV the worst. PBEsol's are 39% and 136%, and RPBE's 30% and 98%. Always guessing the median measured value would err by 18% and 0.05 eV (44%), so both miss our marks. It was noticed afterwards that one measured descent probably counts from a trap at the step's brink. Counted so, r²SCAN+rVV10's median error falls to 0.10 eV (85%), which still misses. Real steps have kinks, at which descent can be easier. On flat faces, mostly of metals, r²SCAN+rVV10's barriers have a median error of 26% against 87 measurements, which misses our mark of 20%.", "Against 26 measured adsorption energies of metal atoms, nearly all on metals, r²SCAN+rVV10's median error is 26% (0.53 eV; always guessing the measured median gives 15%), and it binds too strongly in 21. That misses our mark of 10%.", "A harder search from other starts, begun on another potential, was made for 7 random cases of this sort (1 slower one had not ended, and may do worse). It changed none of 27 barriers by over 0.03 eV, and 1 more had a value in only one of the searches. Rearranged structures are only met by chance, and it met one over 0.1 eV below the usual search's lowest in none of those cases.", "In 4 random cases at steps, one more layer with a finer k-mesh and more vacuum changed barriers by a mean of 0.02 eV (4% of their mean size) and at most 0.05 eV, and adsorption energies by a mean of 0.01 eV (1% or less of their mean size) and at most 0.01 eV. It changed one case's Ehrlich–Schwoebel barriers by more, from +0.09 to -0.06 eV by a hop, and from -0.07 to -0.16 by exchange. Wider terraces weren't tried. "], "meanings": "An adsorption energy is from the clean slab and the free atom, and is negative where the atom binds. The terrace's hop runs along the step, between the first and second rows behind the edge's own. A barrier for descending counts from the lowest site at the brink, or from the terrace's if the brink has none. An Ehrlich–Schwoebel barrier is the descent's saddle less that of the terrace's hop. In an exchange the adatom takes the place of an atom of the edge, and pushes it out to the step's foot. Exchange on the terrace and along the foot isn't covered, though on some (100) faces it is the terrace's easier move.", "doubts": ["Some of these results are doubtful; see the notes after them."], "energies_eV": {"barrier for hopping along the step's foot": {"r²SCAN+rVV10": 0.615, "PBEsol": 0.732}, "energy at the step's foot, from the terrace": {"r²SCAN+rVV10": -1.569, "PBEsol": -1.626}, "adsorption energy at the step's foot": {"r²SCAN+rVV10": -5.977, "PBEsol": -6.637}, "adsorption energy in the rearranged structure": {"r²SCAN+rVV10": -7.993}}, "not_found": ["The barrier for hopping on the terrace isn't given in r²SCAN+rVV10 and PBEsol, as r²SCAN+rVV10's lowest route runs below the site from which it starts, by 0.33 eV on the corrected potential, so the atom may be trapped on the way. That route's top lies 0.06 and 0.07 eV above the site.", "The barrier for hopping on the terrace isn't given in RPBE, as RPBE's lowest route runs below the site from which it starts, by 0.80 eV on the corrected potential, so the atom may be trapped on the way. That route's top lies 0.00 eV above the site.", "RPBE has no barrier for hopping along the step's foot, as the paths that were tried lead down into a rearranged structure.", "Nor is any Ehrlich–Schwoebel barrier given in r²SCAN+rVV10, PBEsol and RPBE, as those count from the terrace's saddle.", "r²SCAN+rVV10 has no barrier for descending by a hop, as the paths that were tried lead down into a rearranged structure.", "RPBE has no barrier for descending by a hop, as the paths that were tried lead down into a rearranged structure."], "agreement_between_methods": ["The barrier for hopping along the step's foot spans 0.117 eV among these 2 methods, or 17% of their mean size.", "The adsorption energy at the step's foot spans 0.660 eV among these 2 methods, or 10% of their mean size.", "They agree on the sign of each energy that more than one of them gives."], "sites_and_saddles_in_r²SCAN+rVV10": {"terrace site": {"nearest_neighbours_A": "2 Au at 2.50, 1 Au at 2.66, 1 Au at 2.71", "distance_beyond_the_edge's_row_A": -4.82, "height_over_the_edge's_row_A": 1.82, "most_displaced_atom_of_the_slab": "Au, by 0.35 Å", "adatom's_Bader_charge_e": 1.29, "adatom's_Hirshfeld_moment_muB": 1.29, "cell's_moment_muB": 1.58, "change_in_the_work_function_eV": -0.47, "atoms_around_the_adatom_A": "Ta 0.00 0.00 0.00; Au 1.77 -0.46 -1.71; Au -1.77 -0.45 -1.71; Au 0.00 2.00 -1.76; Au 0.00 -2.59 -0.79; Au 0.00 -0.16 -4.09; Au 2.94 2.03 -2.05; Au -2.94 2.03 -2.05"}, "saddle on the terrace, whose barrier isn't given": {"energy_over_the_terrace_site_eV": 0.063, "nearest_neighbours_A": "2 Au at 2.48, 1 Au at 2.54", "distance_beyond_the_edge's_row_A": -4.27, "height_over_the_edge's_row_A": 1.73, "most_displaced_atom_of_the_slab": "Au, by 0.59 Å", "adatom's_Bader_charge_e": 1.34, "adatom's_Hirshfeld_moment_muB": 1.07, "cell's_moment_muB": 1.26, "change_in_the_work_function_eV": -0.44, "adatom's_rough_share_of_the_motion_along_the_path": 0.39, "atoms_around_the_adatom_A": "Ta 0.00 0.00 0.00; Au 1.78 0.22 -1.72; Au -1.78 0.22 -1.71; Au 0.00 -2.45 -0.65; Au 0.00 2.41 -1.84; Au 2.86 -2.27 -1.11; Au -2.87 -2.27 -1.12; Au 0.00 0.39 -4.12"}, "site at the step's foot": {"energy_over_the_terrace_site_eV": -1.569, "nearest_neighbours_A": "2 Au at 2.58, 2 Au at 2.61, 1 Au at 2.84, 1 Au at 3.06", "distance_beyond_the_edge's_row_A": 2.05, "height_over_the_edge's_row_A": -0.3, "most_displaced_atom_of_the_slab": "Au, by 0.30 Å", "adatom's_Bader_charge_e": 1.47, "adatom's_Hirshfeld_moment_muB": 0.81, "cell's_moment_muB": 0.9, "change_in_the_work_function_eV": -0.14, "atoms_around_the_adatom_A": "Ta 0.00 0.00 0.00; Au 1.67 -0.45 -1.91; Au -1.67 -0.45 -1.91; Au 1.56 2.09 0.13; Au -1.56 2.09 0.13; Au 0.00 -2.62 -1.09; Au 0.00 1.92 -2.38"}, "saddle along the step's foot": {"energy_over_the_terrace_site_eV": -0.954, "nearest_neighbours_A": "1 Au at 2.45, 1 Au at 2.65, 1 Au at 2.66, 1 Au at 2.72, 1 Au at 2.73", "distance_beyond_the_edge's_row_A": 2.89, "height_over_the_edge's_row_A": -0.42, "most_displaced_atom_of_the_slab": "Au, by 1.29 Å, with its neighbours 1 Ta at 2.66, 1 Au at 2.67, 1 Au at 2.73, 1 Au at 2.81 Å", "adatom's_Bader_charge_e": 1.59, "adatom's_Hirshfeld_moment_muB": 0.13, "cell's_moment_muB": 0.14, "change_in_the_work_function_eV": -0.23, "adatom's_rough_share_of_the_motion_along_the_path": 0.13, "atoms_around_the_adatom_A": "Ta 0.00 0.00 0.00; Au 0.24 0.54 -2.38; Au 0.27 2.63 0.05; Au -2.61 0.16 -0.52; Au -1.25 -2.12 -1.15; Au 1.57 -2.04 -0.91; Au 2.88 0.31 -1.10; Au -2.62 2.79 -0.05; Au -1.24 2.94 -2.52"}, "rearranged structure": {"energy_over_the_terrace_site_eV": -3.585, "nearest_neighbours_A": "1 Au at 2.62, 1 Au at 2.77, 1 Au at 2.79, 1 Au at 2.83, 1 Au at 2.84, 2 Au at 2.85, 1 Au at 2.86, 1 Au at 2.87, 1 Au at 2.97, 1 Au at 3.04", "distance_beyond_the_edge's_row_A": 2.07, "height_over_the_edge's_row_A": -2.26, "most_displaced_atom_of_the_slab": "Au, by 2.44 Å, with its neighbours 1 Ta at 2.62, 1 Au at 2.72, 1 Au at 2.78 Å", "adatom's_Bader_charge_e": 1.75, "adatom's_Hirshfeld_moment_muB": 0.0, "change_in_the_work_function_eV": -0.06, "atoms_around_the_adatom_A": "Ta 0.00 0.00 0.00; Au 1.39 0.01 2.23; Au -2.75 0.00 0.32; Au -1.36 -2.35 0.62; Au 0.05 -2.08 -1.92; Au -1.41 2.40 -0.55; Au -1.42 0.31 -2.45; Au 1.46 0.32 -2.43; Au 1.48 -2.35 0.68; Au 1.47 2.41 -0.54; Au -0.07 2.29 1.90; Au 3.04 -0.06 0.00; Au -2.87 -2.10 -1.96; Au 0.04 2.83 -2.97; Au 2.96 -2.14 -1.98"}}, "clean_surface": {"work_function_eV": {"r²SCAN+rVV10": 5.18, "PBEsol": 5.22, "RPBE": 4.96}}, "free_atom": {"moment_muB": {"r²SCAN+rVV10": 3.0, "PBEsol": 3.0, "RPBE": 3.0}}, "notes_on_the_results": {"doubts": ["The search met a structure in which the atom has gone beneath the surface, or displaced or reacted with its atoms, and which is 2.02 eV lower in r²SCAN+rVV10. So any barriers are those of a metastable adatom, and the barrier to that structure, which wasn't calculated, may be lower.", "In r²SCAN+rVV10 and RPBE a path between sites leads down into a rearranged structure, on the corrected potential. It wasn't counted as a hop, so the atom may well sink or react before it hops, and no rates are given."]}, "run_times": ["r²SCAN+rVV10 relaxation of a bulk metal in the DFT code (1 atoms): 8 s on 8 vCPUs (AMD EPYC).", "r²SCAN+rVV10 relaxation of a clean slab (80 atoms): 955 s on 16 vCPUs (Intel Xeon).", "search for sites and paths on the learned potential PET-MAD-S v1.6.0 (81 atoms): 1,076 s on 8 vCPUs (AMD EPYC).", "r²SCAN+rVV10 single points that steer the search in the DFT code, 15 runs (81 atoms): 16 to 29 s each on one H100.", "search for sites and paths on the learned potential PET-OMAD-S v1.0.0, corrected to the DFT points so far, 5 runs (81 atoms): 278 to 727 s each on 8 vCPUs (AMD EPYC, Intel Xeon).", "r²SCAN+rVV10 points that settle a minimum, and its search for lower states, in the DFT code, 3 runs (81 atoms): 44 to 65 s each on one H100.", "r²SCAN+rVV10 points that settle a saddle, and its search for lower states, in the DFT code, 6 runs (81 atoms): 45 to 94 s each on one H100.", "r²SCAN+rVV10 single point of a clean slab, with the search for lower states, in the DFT code (80 atoms): 1,278 s on 16 vCPUs (Intel Xeon).", "r²SCAN+rVV10 states of a free atom in the DFT code (1 atoms): 49 s on 8 vCPUs (AMD EPYC).", "PBEsol relaxation of a bulk metal in the DFT code (1 atoms): 7 s on 8 vCPUs (AMD EPYC).", "PBEsol relaxation of a clean slab, 2 runs (80 atoms): 139 to 552 s each on 16 vCPUs (Intel Xeon).", "PBEsol single point of a clean slab, with the search for lower states, in the DFT code (80 atoms): 407 s on 16 vCPUs (AMD EPYC).", "PBEsol states of a free atom in the DFT code (1 atoms): 16 s on 8 vCPUs (AMD EPYC).", "PBEsol points that settle a minimum, and its search for lower states, in the DFT code, 2 runs (81 atoms): 37 to 41 s each on one H100.", "PBEsol points that settle a saddle, and its search for lower states, in the DFT code, 3 runs (81 atoms): 44 to 63 s each on one H100.", "RPBE relaxation of a bulk metal in the DFT code (1 atoms): 7 s on 8 vCPUs (AMD EPYC).", "RPBE relaxation of a clean slab, 2 runs (80 atoms): 68 to 495 s each on 16 vCPUs (AMD EPYC, Intel Xeon).", "RPBE single point of a clean slab, with the search for lower states, in the DFT code (80 atoms): 672 s on 16 vCPUs (Intel Xeon).", "RPBE states of a free atom in the DFT code (1 atoms): 17 s on 8 vCPUs (AMD EPYC).", "RPBE points that settle a minimum, and its search for lower states, in the DFT code, 4 runs (81 atoms): 33 to 96 s each on one H100.", "RPBE points that settle a saddle, and its search for lower states, in the DFT code, 7 runs (81 atoms): 39 to 102 s each on one H100.", "search for sites and paths on the learned potential PET-OMat-S v1.0.0, corrected to the DFT points so far, 6 runs (81 atoms): 405 to 1,953 s each on 8 vCPUs (AMD EPYC, Intel Xeon).", "RPBE single points that steer the search in the DFT code, 3 runs (81 atoms): 17 to 22 s each on one H100."]}